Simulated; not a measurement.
{"formula": "MgPd8Pt2", "space_group": "C2/m", "property": "relaxed structure and formation energy", "method": {"name": "r²SCAN", "program": "dft", "known_error": "On alloys and other crystals with few anions or none in our tests, it missed measured formation enthalpies by 0.05 eV per atom and volumes by 1.5% on average. Its competing phases and elements may have used any of our builds. Put on one zero, their energies agreed within 0.13 meV per atom in nine of ten, but about one magnetic run in fifty ended in another state."}, "notes": ["A learned potential took the relaxation's first steps, and DFT finished it. No distortion of lower symmetry was looked for, except any that an order of spins or orbitals brings, so the crystal may be unstable against one.", "The values with spin–orbit coupling rest on a further run, with no atom moved and the spins started along c. All the others leave it out.", "The hull is built from a list of measured and predicted phases of these elements, in the same method. Most of those were relaxed by a learned potential and then loosely by DFT, which in a few left the potential's cell as it was.", "In our tests the cohesive energies of 22 transition metals missed by 0.4 eV per atom on average, and a compound carries its elements' errors in proportion.", "The states at the Fermi level are averaged over about 0.1 eV.", "A label such as Pd1 counts that element's sites, in the structure's order.", "The formation energy is relative to hcp Mg, fcc Pd (ferromagnetic in r²SCAN, unlike the real metal; the moments lower that metal by about 10 meV per Pd atom) and fcc Pt.", "Our list of phases has no other structure of this formula, so none was compared."], "caution": "Some of these results are doubtful; see the notes after them.", "values": {"formation_energy_eV_per_atom": -0.198, "energy_above_hull_meV_per_atom": 25, "cohesive_energy_eV_per_atom": 4.37, "band_gap_eV": 0.0, "states_at_fermi_level_per_eV_per_atom": 1.32, "unenhanced_sommerfeld_coefficient_mJ_per_K2_per_mol_of_atoms": 3.1, "density_g_per_cm3": 12.72, "volume_Å3_per_atom": 15.02, "magnetic_order": "ferromagnetic", "kind_of_order_is_decided_in_this_method": false, "net_moment_μB_per_formula_unit": 1.28, "formation_energy_with_spin_orbit_eV_per_atom": -0.201, "band_gap_with_spin_orbit_eV": 0.0, "dimensions_of_bonding": 3, "is_polar": false, "nearest_neighbours_Å": {"Mg–Pd": 2.74, "Pd–Pd": 2.75, "Pd–Pt": 2.76}, "neighbours": {"Mg": "12 Pd (2 at 2.74, 8 at 2.76 and 2 at 2.77 Å) [cuboctahedron]", "Pd1": "1 Mg at 2.74 Å, 8 Pd (4 at 2.76, 1 at 2.77 and 3 at 2.79 Å) and 3 Pt (2 at 2.77 and 1 at 2.78 Å) [cuboctahedron]", "Pd2": "8 Pd at 2.76 to 2.79 Å, 1 Mg at 2.77 Å and 3 Pt (2 at 2.77 and 1 at 2.79 Å) [cuboctahedron]", "Pd3": "7 Pd (2 at 2.75, 4 at 2.76 and 1 at 2.77 Å), 3 Pt (1 at 2.76 and 2 at 2.81 Å) and 2 Mg at 2.76 Å [cuboctahedron]", "Pd4": "9 Pd at 2.75 to 2.79 Å, 1 Pt at 2.76 Å and 2 Mg at 2.76 Å [cuboctahedron]", "Pt": "10 Pd at 2.76 to 2.81 Å and 2 Pt at 2.76 Å [cuboctahedron]"}, "shortest_distances_of_other_pairs_Å": {"Mg–Mg": 3.93, "Mg–Pt": 3.95}, "lowest_mixture_of_other_formulas": [{"formula": "MgPd6Pt", "space_group": "Fm-3m", "share_of_atoms": 0.614, "formation_energy_eV_per_atom": -0.291, "structure_is_by_analogy": true}, {"formula": "Pd7Pt", "space_group": "Fm-3m", "share_of_atoms": 0.273, "formation_energy_eV_per_atom": -0.015, "structure_is_from": "Alexandria"}, {"formula": "MgPd2Pt5", "space_group": "I4/mmm", "share_of_atoms": 0.114, "formation_energy_eV_per_atom": -0.351, "structure_is_from": "Alexandria"}], "energy_above_that_mixture_meV_per_atom": 25}, "structure": {"cell": {"a": 14.131, "b": 3.926, "c": 6.167, "beta": 105}, "sites": [["Mg", "2a", 0, 0, 0], ["Pd", "4i", 0.0904, 0, 0.4507], ["Pd", "4i", 0.1819, 0, 0.9093], ["Pd", "4i", 0.3646, 0, 0.8205], ["Pd", "4i", 0.455, 0, 0.2718], ["Pt", "4i", 0.2746, 0, 0.3671]], "relaxed_in": "r²SCAN", "before_relaxation": {"source": "a calculated one from the Alexandria database", "space_group": "C2/m", "cell": {"a": 14.226, "b": 3.968, "c": 6.235, "beta": 105.28}, "sites": [["Mg", "2a", 0, 0, 0], ["Pd", "4i", 0.0906, 0, 0.4511], ["Pd", "4i", 0.182, 0, 0.91], ["Pd", "4i", 0.3646, 0, 0.8195], ["Pd", "4i", 0.4547, 0, 0.2716], ["Pt", "4i", 0.2744, 0, 0.3667]]}}, "notes_on_the_results": {"notes": ["The relaxed crystal is itself among the listed phases, one from Alexandria.", "The magnetic order is undecided, since the lowest states are too close to rank with confidence. DFT often gives a metal weak moments that the real one lacks, so this one's may not be real.", "Its states at the Fermi level have no value with spin–orbit coupling, since the ground state and the further runs with it and without it don't all have the same net moment, which may or may not be the coupling's doing.", "The moments vanish in a run with spin–orbit coupling, so the magnetic order that is given may exist only without it."]}, "run_times": {"relaxation_and_ground_state": ["The learned potential PET-MAD, first guess at the structure, which DFT may not use (11 atoms): 13 s on 4 vCPUs (AMD EPYC).", "r²SCAN single point, 2 runs (11 atoms): 18 s (200 k-points, light settings) and 22 s (72 k-points, spin-polarised) on 4 vCPUs (AMD EPYC).", "r²SCAN single point, 11 runs (11 atoms): from 10 s (200 k-points, spin-polarised, light settings) to 38 s (600 k-points, spin-polarised) on 16 vCPUs, summing to 3.0 min.", "r²SCAN relaxation (11 atoms, 240 k-points, spin-polarised, 5 steps): 29 s on 16 vCPUs (AMD EPYC).", "r²SCAN single point with band energies (11 atoms, 600 k-points, bands at 372 k-points, spin-polarised): 47 s on 16 vCPUs (AMD EPYC).", "r²SCAN single point with density of states (11 atoms, 135 k-points, 1,080-point k-mesh for the density of states, spin-polarised): 22 s on 16 vCPUs (AMD EPYC).", "r²SCAN+SOC single point with density of states, 2 runs (11 atoms, 135 k-points, 1,080-point k-mesh for the density of states): 77 to 93 s each on 16 vCPUs (AMD EPYC).", "r²SCAN+SOC single point with density of states (11 atoms, 135 k-points, 1,080-point k-mesh for the density of states): 7.8 min on 32 vCPUs (AMD EPYC).", "Together these used 6.2 vCPU-hours."]}}